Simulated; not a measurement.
{"formula": "BaNd2ZnO5", "space_group": "I4/mcm", "property": "relaxed structure and ground state", "method": {"name": "r²SCAN+rVV10", "program": "our DFT code", "in_general": "The crystal is relaxed with density functional theory in our DFT code, a plane-wave PAW code, using r²SCAN+rVV10, with spin. That is r²SCAN, a meta-GGA functional, with the nonlocal rVV10 term for dispersion forces. DFT starts from a learned potential's guess (PET-MAD or PET-OMat) where that lies near the starting structure, and from the starting structure too where the guess goes far. A few collinear magnetic orders are tried wherever a moment survives, and the relaxation keeps the starting symmetry unless such an order lowers it. All this is at 0 K, for perfectly ordered crystals, without zero-point energy, spin–orbit coupling or a Hubbard U.", "caveats": ["Holding 4f in the core leaves false steps in formation energy. Beyond La's own error against measurement, our sesquioxides in plain r²SCAN are bound too weakly by 0.4 eV for each Pr, 0.25 for Nd and 0.1 for Sm, and too strongly by up to 0.1 for Tb to Er and 0.2 for Tm.", "The steps are smaller in alloys. The energy above competing phases mostly cancels these steps. A frozen 4f shell overstates the lanthanides' contraction. In our r²SCAN tests against measured cells, insulators' volumes were typically 2% too large with Pr or Nd and 1 to 2% too small with Dy to Tm, against 0.5% too large with Y, La or Lu.", "Our PAW files hold the 4f electrons of Nd in the core, as those of a trivalent ion, so its 4f moments and levels are left out unless a method treats that shell by name."]}, "notes": ["Nd is calculated as trivalent, with its 4f electrons held in the core, so their moment and levels are left out. Its PAW file is pslibrary's, regenerated by Quantum ESPRESSO 7.5's atomic code with an added f projector that was set by agreement with VASP.", "Holding 4f in the core leaves false steps in formation energy. Beyond La's own error against measurement, our sesquioxides in plain r²SCAN are bound too weakly by 0.4 eV for each Pr, 0.25 for Nd and 0.1 for Sm, and too strongly by up to 0.1 for Tb to Er and 0.2 for Tm. Gd's and Lu's, with 4f in the valence, are 0.15 and 0.2 too weak on that scale. The steps are smaller in alloys. The energy above competing phases mostly cancels these steps. A frozen 4f shell overstates the lanthanides' contraction. In our r²SCAN tests against measured cells, insulators' volumes were typically 2% too large with Pr or Nd and 1 to 2% too small with Dy to Tm, against 0.5% too large with Y, La or Lu."], "values": {"volume_Å3_per_atom": 14.55, "density_g_per_cm3": 7.24, "formation_energy_eV_per_atom": -3.109, "band_gap_eV": 3.45, "least_direct_gap_eV": 3.69, "magnetic_order_without_4f_moments": "none"}, "structure": {"cell": {"a": 6.745, "c": 11.518}, "sites": [["Ba", "4a", 0, 0, 0.25], ["Nd", "8h", 0.1719, 0.6719, 0], ["Zn", "4b", 0, 0.5, 0.25], ["O", "4c", 0, 0, 0], ["O", "16l", 0.1445, 0.6445, 0.3686]], "relaxed_in": "r²SCAN+rVV10", "starting_structure": "a measured one from the Crystallography Open Database", "before_relaxation": {"space_group": "I4/mcm", "cell": {"a": 6.775, "c": 11.548}, "sites": [["Ba", "4a", 0, 0, 0.25], ["Nd", "8h", 0.174, 0.674, 0], ["Zn", "4b", 0, 0.5, 0.25], ["O", "4c", 0, 0, 0], ["O", "16l", 0.146, 0.646, 0.369]]}}, "measured": ["Measured at an unlisted temperature: a = 6.775 Å and c = 11.548 Å (Müller-Buschbaum and Sonne, Journal of the Less Common Metals, 1990; COD 2002509). The relaxed volume is 1.1% smaller. In the measured cell, the relaxed fractional coordinates put every atom within 0.02 Å of its measured place."], "notes_on_the_results": {"notes": ["Relaxed BaNd₂ZnO₅: space group I4/mcm, 18 atoms in the primitive cell, 14.55 Å³ per atom, 7.24 g/cm³", "Neighbours: Ba has 10 O (2 at 2.88 and 8 at 2.93 Å). Nd has 8 O (2 at 2.31, 2 at 2.50 and 4 at 2.62 Å). Zn has 4 O at 1.94 Å [ZnO₄ tetrahedron, angles 91 to 120°]. O1 has 4 Nd at 2.50 Å and 2 Ba at 2.88 Å. O2 has 1 Zn at 1.94 Å, 3 Nd (1 at 2.31 and 2 at 2.62 Å) and 2 Ba at 2.93 Å. The shortest Nd–Nd distance is 3.28 Å, Nd–Zn 3.31 Å, Ba–Zn 3.37 Å and Ba–Nd 3.81 Å.", "Formation energy: −3.109 eV per atom, from bcc Ba (space group Im-3m), double hcp Nd (space group P6_3/mmc), hcp Zn (space group P6_3/mmc) and O₂ molecules.", "Magnetism: no moments survive from a start with parallel spins. Nd's 4f moment is left out, since its 4f electrons are held in the core.", "Band gap (r²SCAN+rVV10): 3.45 eV, indirect, from Γ to the zone-boundary point k = (0, 0, 1). The least direct gap is 3.69 eV, at the zone-boundary point k = (0, 0, 1). Here k is in the reciprocal axes of the conventional cell."]}, "run_times": {"this_calculation": ["The learned potential PET-OMat, first guess at the structure, which DFT may not use (18 atoms): 9 s on 4 vCPUs (AMD EPYC).", "Our DFT code, r²SCAN+rVV10 single point, 2 runs (18 atoms): 9 s (32 k-points, spin-polarised) and 9 s (144 k-points) on 4 vCPUs (AMD EPYC).", "Our DFT code, r²SCAN+rVV10 relaxation (18 atoms, 32 k-points, 5 steps): 9 s on 4 vCPUs (AMD EPYC).", "Our DFT code, r²SCAN+rVV10 single point with band energies (18 atoms, 32 k-points, bands at 42 k-points): 6 s on 16 vCPUs (AMD EPYC).", "Our DFT code, r²SCAN+rVV10 single point with band energies (18 atoms, 32 k-points, bands at 7 k-points): 9 s on 4 vCPUs (AMD EPYC).", "Together these used 4.6 vCPU-minutes."]}}